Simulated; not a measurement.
{"series": "Al(CH3CH(CH3)O)* → Al* + CH3CH(CH3)O*, on the clean faces of conductors", "what_changes": "the face", "about": "These values are gathered from the members' own records, and the series may have further members that aren't given here. A pair of members is compared in the methods that have both. The methods disagree on it if two put it in opposite orders, each by more than any stated margin, and it's otherwise too close to tell if one is within that margin. Signs are counted likewise. A percentage is null where the mean size is within the margin. Agreement between methods doesn't show that they're right.", "quantities": [{"quantity": "the reaction's energy, in eV", "methods_and_checks": ["Plane-wave PAW DFT. rev-vdW-DF2 made the structures and vibrations, from starts that learned potentials proposed, and r²SCAN+rVV10, optB88-vdW and RPBE are single points on those structures. optB88-vdW is close kin to rev-vdW-DF2, so their agreement shows little, and RPBE has no dispersion, so it binds large fragments too weakly. A star marks what is adsorbed. Each fragment is alone in its cell on a clean face, where a film that grows is crowded and rough. Energies are electronic, with no zero-point energy unless they say so. Against 9 binding energies of H, O and small molecules on Ru, Rh and Ir, derived from measurements, the mean absolute error was 0.33 eV (29% of the mean size) in rev-vdW-DF2, 0.49 (43%) in r²SCAN+rVV10, 0.33 (29%) in optB88-vdW and 0.29 (25%) in RPBE. In rev-vdW-DF2, all of them were too strong. RPBE's error is mostly that of NH₃ and two alkanes, which it binds too weakly or not at all. In rev-vdW-DF2, 7 differences between them of over 0.2 eV (0.61 on average) were 25% off, and 100% had the right sign. So rev-vdW-DF2 missed our pass mark (0.2 eV and 25%, with differences under 50% off and 85% right in sign). Trends between faces are barely tested. No measured case had a halogen, a precursor or a large ligand, or was on Mo or a compound. In all 26 whole reactions that were checked against tabulated enthalpies (of metal halides, carbonyls and RuO₄), all four methods put the way from the gaseous precursor to the film too far uphill, by a mean 1.6 to 1.9 eV a molecule (47% to 57% of the mean size). Their spread doesn't show this error, and how it's shared among the steps is unknown."], "members": [{"member": "Al₃Ti(110)", "rev-vdW-DF2": -0.09, "r²SCAN+rVV10": -0.05, "optB88-vdW": -0.09, "RPBE": 0.09}, {"member": "γ-TiAl(110)", "rev-vdW-DF2": 0.39, "r²SCAN+rVV10": 0.52, "optB88-vdW": 0.38, "RPBE": 0.68}], "agreement": {"margin": 0.05, "all methods but RPBE": {"on_each_member's_sign": {"agree": 1, "disagree": 0, "too_close_to_tell": 1}, "on_each_pair's_order": {"agree": 1, "disagree": 0}}, "all methods": {"on_each_member's_sign": {"agree": 1, "disagree": 1}, "on_each_pair's_order": {"agree": 1, "disagree": 0}}, "r²SCAN+rVV10 against rev-vdW-DF2": {"on_each_member's_sign": {"agree": 1, "disagree": 0, "too_close_to_tell": 1}, "on_each_pair's_order": {"agree": 1, "disagree": 0}, "mean_difference": 0.085, "mean_absolute_difference_as_percent_of_the_mean_size": 35.4, "mean_absolute_difference_in_changes_between_members_as_percent_of_their_mean_size": 18.8}, "optB88-vdW against rev-vdW-DF2": {"on_each_member's_sign": {"agree": 2, "disagree": 0}, "on_each_pair's_order": {"agree": 1, "disagree": 0}, "mean_difference": -0.005, "mean_absolute_difference_as_percent_of_the_mean_size": 2.1, "mean_absolute_difference_in_changes_between_members_as_percent_of_their_mean_size": 2.1}, "RPBE against rev-vdW-DF2": {"on_each_member's_sign": {"agree": 1, "disagree": 1}, "on_each_pair's_order": {"agree": 1, "disagree": 0}, "mean_difference": 0.235, "mean_absolute_difference_as_percent_of_the_mean_size": 97.9, "mean_absolute_difference_in_changes_between_members_as_percent_of_their_mean_size": 22.9}}}, {"quantity": "the barrier, as the rise from the reactants to the highest of them, the top and the products, in eV", "methods_and_checks": ["Plane-wave PAW DFT. rev-vdW-DF2 made the structures and vibrations, from starts that learned potentials proposed, and r²SCAN+rVV10, optB88-vdW and RPBE are single points on those structures. optB88-vdW is close kin to rev-vdW-DF2, so their agreement shows little, and RPBE has no dispersion, so it binds large fragments too weakly. A star marks what is adsorbed. Each fragment is alone in its cell on a clean face, where a film that grows is crowded and rough. Energies are electronic, with no zero-point energy unless they say so. Against 15 barriers of small molecules on Ru, Rh, Ir and NiAl, derived from measurements (three are those of functionals that match molecular beams, one of them RPBE), the mean absolute error was 0.41 eV (46% of the mean size) in rev-vdW-DF2, 0.50 (55%) in r²SCAN+rVV10, 0.35 (39%) in optB88-vdW and 0.16 (18%) in RPBE. On average rev-vdW-DF2 put the 7 from the gas 0.56 eV (77%) too low, the 5 splittings on the surface 0.29 eV (31%) too low and the 3 recombinations 0.28 eV (22%) too high. In rev-vdW-DF2, 29 differences between them of over 0.2 eV (0.87 on average) were 58% off, and 86% had the right sign. So rev-vdW-DF2 missed our pass mark (0.2 eV and 25%, with differences under 50% off and 85% right in sign). RPBE met it. Trends between faces are barely tested. No measured case had a halogen, a precursor or a large ligand, or was on Mo or a silicide. In all 26 whole reactions that were checked against tabulated enthalpies (of metal halides, carbonyls and RuO₄), all four methods put the way from the gaseous precursor to the film too far uphill, by a mean 1.6 to 1.9 eV a molecule (47% to 57% of the mean size). Their spread doesn't show this error, and how it's shared among the steps is unknown."], "members": [{"member": "Al₃Ti(110)", "note": "The top has a moment in r²SCAN+rVV10 that differs from rev-vdW-DF2's by over 2 μB, so that energy may include the slab's own magnetism.", "rev-vdW-DF2": 0.5, "r²SCAN+rVV10": 0.53, "optB88-vdW": 0.52, "RPBE": 0.76}, {"member": "γ-TiAl(110)", "note": "On a rigid slab the saddle has no imaginary mode, so its lowest one is left out of the rates.", "rev-vdW-DF2": 0.72, "r²SCAN+rVV10": 0.94, "optB88-vdW": 0.72, "RPBE": 1.12}], "agreement": {"margin": 0.05, "all methods but RPBE": {"on_each_member's_sign": {"agree": 2, "disagree": 0}, "on_each_pair's_order": {"agree": 1, "disagree": 0}}, "all methods": {"on_each_member's_sign": {"agree": 2, "disagree": 0}, "on_each_pair's_order": {"agree": 1, "disagree": 0}}, "r²SCAN+rVV10 against rev-vdW-DF2": {"on_each_member's_sign": {"agree": 2, "disagree": 0}, "on_each_pair's_order": {"agree": 1, "disagree": 0}, "mean_difference": 0.125, "mean_absolute_difference_as_percent_of_the_mean_size": 20.5, "mean_absolute_difference_in_changes_between_members_as_percent_of_their_mean_size": 86.4}, "optB88-vdW against rev-vdW-DF2": {"on_each_member's_sign": {"agree": 2, "disagree": 0}, "on_each_pair's_order": {"agree": 1, "disagree": 0}, "mean_difference": 0.01, "mean_absolute_difference_as_percent_of_the_mean_size": 1.6, "mean_absolute_difference_in_changes_between_members_as_percent_of_their_mean_size": 9.1}, "RPBE against rev-vdW-DF2": {"on_each_member's_sign": {"agree": 2, "disagree": 0}, "on_each_pair's_order": {"agree": 1, "disagree": 0}, "mean_difference": 0.33, "mean_absolute_difference_as_percent_of_the_mean_size": 54.1, "mean_absolute_difference_in_changes_between_members_as_percent_of_their_mean_size": 63.6}}}]}